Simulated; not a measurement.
{"formula": "Ni2PtGe", "space_group": "I4/mcm", "property": "band gap", "method": {"name": "HSE06, without phonons or spin–orbit coupling", "program": "dft", "known_error": "In our tests HSE06 closed several narrow gaps, of up to 0.3 eV, and an optical one of 0.75 eV. A zero can also be false where the real crystal has a lower symmetry."}, "structure": {"cell": {"a": 5.203, "c": 7.424}, "sites": [["Ni", "8h", 0.2087, 0.7087, 0], ["Pt", "4a", 0, 0, 0.25], ["Ge", "4b", 0, 0.5, 0.25]], "relaxed_in": "r²SCAN", "starting_structure": "a calculated one, made by putting other elements into a structure from the Materials Project or the Crystallography Open Database and relaxing it with the learned potential PET-OMat"}, "values": {"band_gap_eV": 0.0, "band_gap_with_spin_orbit_eV": null}, "ground_state": {"method": "r²SCAN", "program": "dft", "energy_above_hull_meV_per_atom": 9, "band_gap_eV": 0.0, "band_gap_with_spin_orbit_eV": 0.0, "magnetic_order": "none"}, "notes_on_the_results": {"notes": ["HSE06 with spin–orbit coupling wasn't run, since so plain a metal would have no gap with it either."]}, "run_times": {"this_property": ["HSE06 single point with band energies (8 atoms, 5×5×5 k-mesh, bands at 8 k-points): 17 s on 16 vCPUs (AMD EPYC)."]}}